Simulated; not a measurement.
{"formula": "ZnFe2O4", "space_group": "Fd-3m", "property": "the elastic constants, and the bulk, shear and Young's moduli", "method": {"name": "small strains, starting from the crystal as relaxed in vdW-DF2", "program": "VASP 6.6.1", "run_in": "vdW-DF2", "as_run": ["VASP strained the relaxed crystal, in vdW-DF2."], "in_general": "The cell is strained slightly along each independent direction, its atoms are relaxed, and the elastic constants are read from the stresses, in the ground state's own method and magnetic order. The moduli are Hill's means for a dense polycrystal at 0 K. They say how a perfect crystal gives at first, and nothing of when it yields or breaks. Our DFT code, VASP or ABINIT gives the forces and stresses, and our own scripts fit the constants to them. Outside our DFT code they also relax the atoms, and they correct VASP's stress for its cutoff."}, "notes": ["VASP strained the relaxed crystal, in vdW-DF2."], "values": {"bulk_modulus_in_GPa": null, "shear_modulus_in_GPa": null, "Young's_modulus_in_GPa": null}, "structure": {"origin_choice": 2, "cell": {"a": 8.645}, "sites": [["Zn", "8a", 0.125, 0.125, 0.125], ["Fe", "16d", 0.5, 0.5, 0.5], ["O", "32e", 0.2611, 0.2611, 0.2611]], "relaxed_in": "vdW-DF2", "starting_structure": "a measured one from the Crystallography Open Database"}, "notes_on_the_results": {"notes": ["Stiffness: no result. A strained cell's calculation didn't finish."]}, "run_times": {"this_calculation": ["The learned potential PET-OMat, finite-difference Hessian to precondition DFT's relaxation (28 atoms): 12 s on 4 vCPUs (Intel Xeon).", "VASP, vdW-DF2 relaxation in a fixed cell for the elastic constants, unfinished (28 atoms, 700 k-points, spin-polarised): 10 h on 32 vCPUs (AMD EPYC).", "Together these used 320 vCPU-hours."]}}